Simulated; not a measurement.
{"formula": "Ti2Ni2InBi", "space_group": "I-42d", "property": "effective masses", "method": {"name": "r²SCAN without spin–orbit coupling or phonons, as the bare bands' conductivity masses, averaged over each edge's carriers at 300 K", "program": "The DFT code and BoltzTraP2 26.3.1", "known_error": "We have no test on the edges of a gap that may lie between d levels, whose masses depend strongly on the functional."}, "notes": ["A carrier's mass is the harmonic mean over directions.", "The distance to the next band is the least at one k-point, among the states within 0.1 eV of the edge.", "Spin–orbit coupling splits a degenerate valence top, and can make the holes' density-of-states mass lighter.", "The remaining notes are on the crystal's structure and ground state.", "Without spin–orbit coupling, the gap in r²SCAN of a compound of Pb, Bi or Po can be far wider than the real one, as it is in PbTe and Bi₂Te₃."], "structure": {"cell": {"a": 5.971, "c": 11.973}, "sites": [["Ti", "8c", 0, 0, 0.2436], ["Ni", "8d", 0.2489, 0.25, 0.125], ["In", "4a", 0, 0, 0], ["Bi", "4b", 0, 0, 0.5]], "relaxed_in": "r²SCAN", "starting_structure": "a calculated one from the Open Quantum Materials Database"}, "values": {"electron_mass_mₑ": 0.94, "electron_masses_by_direction_mₑ": {"in the ab plane": 0.94, "along c": 0.92}, "electron_density_of_states_mass_mₑ": 2.0, "effective_density_of_conduction_states_at_300_K_per_cm3": 7.1e+19, "conduction_bottom_at": "Γ", "distance_to_the_next_conduction_band_eV": 0.0, "hole_mass_mₑ": 1.3, "hole_masses_by_direction_mₑ": {"in the ab plane": 1.3, "along c": 1.3}, "hole_density_of_states_mass_mₑ": 4.1, "effective_density_of_valence_states_at_300_K_per_cm3": 2.1e+20, "valence_top_at": "Γ", "distance_to_the_next_valence_band_eV": 0.0}, "ground_state": {"method": "r²SCAN", "program": "dft", "energy_above_hull_meV_per_atom": 0, "magnetic_order": "none"}, "notes_on_the_results": {"notes": ["Two bands meet at the valence top."]}, "run_times": {"this_property": ["r²SCAN single point with band energies (12 atoms, 147 k-points, bands at 30 k-points): 27 s on 4 vCPUs (AMD EPYC).", "r²SCAN single point with band energies, 5 runs (12 atoms, 147 k-points): from 21 s (bands at 169 k-points) to 56 s (bands at 320 k-points) on 16 vCPUs (AMD EPYC), summing to 2.8 min.", "BoltzTraP2, band interpolation and Boltzmann transport (12 atoms, 8 bands, 672 irreducible k-points): 24 s on 4 vCPUs (AMD EPYC).", "Together these used 48 vCPU-minutes."]}}